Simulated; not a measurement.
{"formula": "NiO", "space_group": "Fm-3m", "property": "the elastic constants, and the bulk, shear and Young's moduli", "method": {"name": "small strains, starting from the crystal as relaxed in LAK", "program": "VASP 6.6.1", "run_in": "LAK", "as_run": ["VASP strained the relaxed crystal, in LAK."], "in_general": "The cell is strained slightly along each independent direction, its atoms are relaxed, and the elastic constants are read from the stresses, in the ground state's own method and magnetic order. The moduli are Hill's means for a dense polycrystal at 0 K. They say how a perfect crystal gives at first, and nothing of when it yields or breaks. Our DFT code, VASP or ABINIT gives the forces and stresses, and our own scripts fit the constants to them. Outside our DFT code they also relax the atoms, and they correct VASP's stress for its cutoff."}, "notes": ["VASP strained the relaxed crystal, in LAK."], "caution": "Some of these results are doubtful; see the notes after them.", "values": {"bulk_modulus_in_GPa": null, "shear_modulus_in_GPa": null, "Young's_modulus_in_GPa": null}, "structure": {"cell": {"a": 4.224}, "sites": [["Ni", "4a", 0, 0, 0], ["O", "4b", 0.5, 0.5, 0.5]], "relaxed_in": "LAK", "starting_structure": "a measured one from the Crystallography Open Database"}, "notes_on_the_results": {"notes": ["Stiffness: no reliable result. A strained cell lies 0.2 meV per atom lower than it would if its stress were linear in the strain, so the stresses give no reliable elastic constants. That can happen where a strain lets an open shell's orbitals or spins settle into another state, or where the crystal is near an instability.", "A linear fit to the stresses all the same gives, in GPa, C₁₁ = 349, C₁₂ = 127, C₄₄ = 89.0 (atoms relaxed under strains of about 1%, averaged over magnetic domains). Hill's mean of those gives a bulk modulus of 201 GPa and a shear modulus of 97.1 GPa. These numbers may be far off, and don't count as results."]}, "run_times": {"this_calculation": ["The learned potential PET-OMat, finite-difference Hessian to precondition DFT's relaxation, 5 runs (4 atoms): 1 s each on 4 vCPUs (AMD EPYC), summing to 5 s.", "VASP, LAK relaxation in a fixed cell for the elastic constants, 5 runs (4 atoms, 500 k-points, spin-polarised, 1 step): 93 s to 2.3 min each on 16 vCPUs, summing to 9.8 min.", "Together these used 2.6 vCPU-hours."]}}